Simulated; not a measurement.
{"formula": "LaAu4Cd2", "space_group": "I4/mmm", "property": "electric field gradients and quadrupole couplings", "method": {"name": "r²SCAN", "program": "dft", "known_error": "These runs use's own PAW data, which differ from the ground state's."}, "notes": ["The gradients are for atoms at rest. Vzz is the tensor's principal value of largest size. A coupling is the size of eQVzz/h, for the isotope's tabulated quadrupole moment Q (Stone, IAEA, INDC(NDS)-0833, 2021).", "Spin–orbit coupling is left out, which can move the gradients at and beside Au. In our tests it moved some heavy elements' by next to nothing, and Bi's in Bi₂Se₃ by over half."], "caution": "Some of these results are doubtful; see the notes after them.", "structure": {"cell": {"a": 7.217, "c": 5.592}, "sites": [["La", "2a", 0, 0, 0], ["Au", "8h", 0.3053, 0.3053, 0], ["Cd", "4d", 0, 0.5, 0.25]], "relaxed_in": "r²SCAN", "starting_structure": "a calculated one, made by putting other elements into a structure from the Materials Project or the Crystallography Open Database and relaxing it with the learned potential PET-OMat"}, "values": {"sites": {"La": {"Vzz_1e21_V_per_m2": -2.07, "asymmetry": 0.0, "isotope": "139La", "quadrupole_coupling_size_MHz": 10.3, "highest_NQR_line_MHz": 2.21}, "Au": {"Vzz_1e21_V_per_m2": 10.2, "asymmetry": 0.03, "Vzz_axis": "at right angles to c (towards a neighbouring La)", "isotope": "197Au", "quadrupole_coupling_size_MHz": 135, "highest_NQR_line_MHz": 67.4}, "Cd": {"Vzz_1e21_V_per_m2": -0.2, "asymmetry": 0.0}}}, "ground_state": {"method": "r²SCAN", "program": "dft", "energy_above_hull_meV_per_atom": 0, "magnetic_order": "none"}, "notes_on_the_results": {"notes": ["Among the atoms of Au, Vzz lies along 2 different directions.", "By Löwdin's projections in the DFT code, Au's d orbitals hold 9.73 electrons, and dxy + dx²−y² − (dxz + dyz)/2 − dz² is +0.03, with z along the axis of Vzz. These counts move charge from anions to cations, so they compare only between sites with like neighbours, and to about 0.03 electron. A positive imbalance makes Vzz more positive, but uneven p orbitals, which aren't counted, often outweigh it.", "The gradient at Au is less sure than the known error says. Those of linear gold(I) were 11 to 38% too small, and those of square-planar gold(III) up to 1.9 mm/s off, most of all where the measured one is near zero.", "At La and Cd, a coarser mesh of k-points may change the gradient by up to a quarter, or by 0.04 × 10²¹ V/m² where it is small."]}, "run_times": {"this_property": ["r²SCAN single point with electric field gradients (7 atoms, 2,560 k-points): 4.1 min on 4 vCPUs (Intel Xeon).", "r²SCAN single point with electric field gradients on a coarser k-mesh as a check (7 atoms, 1,215 k-points): 54 s on 4 vCPUs (Intel Xeon).", "r²SCAN single point (7 atoms, 9×9×9 k-mesh): 21 s on 4 vCPUs (Intel Xeon).", "Together these used 21 vCPU-minutes."]}}